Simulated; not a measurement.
{"formula": "InAl3P4", "space_group": "P-43m", "property": "a dopant's or impurity's charge states, levels and formation energy", "of": {"defect": "Cu on Al's site"}, "series": ["Guests on Al's site in InAl3P4 (P-43m)", "Cu on Al's site in different crystals"], "results": {"r²SCAN": {"method": {"name": "r²SCAN supercell at one k-point, searched from several starting structures in PBEsol, corrected for its size, and set against HSE06's band edges", "program": "VASP 6.6.1 for the supercells and the alignment of the band edges, and our DFT code for the host's permittivities, gap in HSE06 and competing phases, with our own scripts for the search, the relaxations and the size correction", "known_error": "As it's run here, against 45 measured levels of 3d metals on a site (19 in Si or Ge), this method was 0.21 eV off on average, or 17% of the gap (101% at worst), and mostly too high, where guessing mid-gap is 24% off. Any that it didn't find in the gap (8) count as at its edge. That missed our pass mark, since it often mistook the change from one guest to another. As it's run here, 30 levels of 3d metals were 0.19 eV from measured ones on average, or 22% of their mean depth, and mostly too high. Any that it didn't find in the gap (1) count as at its edge. The tests of the method as it's run here weren't blind: the calculation, and our rules for which values count, were refined after results on those cases had been seen, though nothing was fitted to them. With earlier builds and no larger supercell, a blind test passed our mark on 28 levels of Ti to Cu, nearly all in tetrahedral semiconductors, whose depths were 0.18 eV from measured ones on average (21% of the mean depth), though both in gaps of over 3.5 eV were 0.8 eV too high. Localised holes have come out as much as 0.8 eV too deep, which for Zn in Ga₂O₃ was 108% of the measured depth. Formation energies were checked only for 8 interstitial 3d metals in Si, and were 0.43 eV (16%) from measured ones on average, and mostly too low.", "formation_energies": "They are VASP's, all lowered by 0.01 eV, which is our DFT code's difference from it on single points at a charge of −2, each with its own elements. That is because VASP's PAW files here are lighter."}, "values": {"host_band_gap_in_HSE06_eV": 2.4, "stable_charges": [1, 0, -1, -2], "transition_levels": [{"charges": "+1/0", "above_valence_band_eV": 0.09, "below_conduction_band_eV": 2.31}, {"charges": "0/-1", "above_valence_band_eV": null, "below_conduction_band_eV": null}, {"charges": "-1/-2", "rests_on": "the carrier's orbital in the distorted cell without it, which avoids self-interaction", "above_valence_band_eV": 1.47, "below_conduction_band_eV": 0.94, "kind": "hole localised at the defect"}], "formation_energy_with_fermi_level_at_valence_band_top_eV": {"+3": 2.75, "+1": 1.76, "0": 1.85, "-1": 2.54, "-2": 4.01}, "formation_energy_with_fermi_level_in_mid_gap_eV": 1.34, "growth_for_these_energies": {"favours_the_defect": "most", "chemical_potentials_from_elements_at_0_K_eV": {"Cu": -0.08, "Al": -1.28}, "in_equilibrium_with": ["the phases into which the crystal would decompose, in its place", "solid Cu₂P from Alexandria", "solid CuP₂ from the Materials Project", "solid AlP from the Materials Project"]}, "unpaired_electrons": {"+1": null, "0": 2, "-1": 1, "-2": 0}, "capture_of_a_carrier": {"charge_before": -1, "captures": "electron", "zero_phonon_line_eV": 0.94, "relaxation_energy_eV": 0.15, "mean_phonon_energy_meV": 34, "huang_rhys_factor": 4.5, "classical_barrier_to_nonradiative_capture_eV": 0.99, "emission_peak_if_radiative_eV": 0.78, "emission_width_at_300_K_eV": 0.22}}, "bader_charges": {"method": "Bader's partition of r²SCAN's density in our DFT code, on VASP's structures and spins, in units of e. They are usually much smaller than formal charges.", "by_the_cell's_charge": {"+1": {"guest": 0.38, "atom_that_it_replaces": 2.2, "nearest_neighbours": [{"element": "P", "count": 4, "mean_charge": -1.36, "in_the_perfect_crystal": -1.89}]}, "0": {"guest": 0.4, "atom_that_it_replaces": 2.2, "nearest_neighbours": [{"element": "P", "count": 4, "mean_charge": -1.46, "in_the_perfect_crystal": -1.89}]}, "−2": {"guest": 0.29, "atom_that_it_replaces": 2.2, "nearest_neighbours": [{"element": "P", "count": 4, "mean_charge": -1.64, "in_the_perfect_crystal": -1.89}]}}}, "second_code": {"method": "Our DFT code repeated the stable states in r²SCAN as single points on VASP's structures and spins, with its own PAW files and its own energies of the elements. It then searched each for a lower electronic state, with the spin free and the atoms held. The structures, the band edges, any change in a larger supercell and any hydrogen-like estimate are taken from the first calculation, so those aren't checked. For a localised carrier only the closed shell at its structure was repeated, since its energy is taken from that.", "levels_above_valence_band": {"(+1/0)": {"VASP_eV": 0.09, "dft_eV": 0.1, "difference_as_percent_of_the_gap": 0.2}, "(−1/−2)": {"VASP_eV": 1.47, "dft_eV": 1.46, "difference_as_percent_of_the_gap": -0.5}}, "formation_energy_from_the_elements_in_mid_gap": {"VASP_eV": 2.55, "dft_eV": 2.54, "difference_as_percent": -0.4}, "search_by_charge": {"+1": "It found no state more than 0.05 eV lower.", "0": "It found no state more than 0.05 eV lower.", "−2": "It found no state more than 0.05 eV lower."}}}, "HSE06": {"method": {"name": "HSE06 supercell at one k-point, with the atoms relaxed from where r²SCAN left them after a search in PBEsol, and corrected for its size", "program": "Our DFT code, after the semilocal runs in VASP 6.6.1, with our own scripts for the search, the relaxations and the size correction", "known_error": "As it's run here, against 45 measured levels of 3d metals on a site (19 in Si or Ge), this method was 0.18 eV off on average, or 16% of the gap (101% at worst), where guessing mid-gap is 24% off. Any that it didn't find in the gap (7) count as at its edge. That missed our pass mark, since it often mistook the change from one guest to another. As it's run here, 30 levels of 3d metals were 0.18 eV from measured ones on average, or 21% of their mean depth. Any that it didn't find in the gap (5) count as at its edge. The tests of the method as it's run here weren't blind: the calculation, and our rules for which values count, were refined after results on those cases had been seen, though nothing was fitted to them. It usually binds a localised hole less deeply than the study in r²SCAN does."}, "values": {"host_band_gap_eV": 2.4, "stable_charges": [0, -1, -2], "transition_levels": [{"charges": "0/-1", "above_valence_band_eV": 0.6, "below_conduction_band_eV": 1.8}, {"charges": "-1/-2", "above_valence_band_eV": 1.27, "below_conduction_band_eV": 1.13}]}}, "DD-RSH-CAM": {"method": {"name": "DD-RSH-CAM supercell at one k-point, with the atoms relaxed from where r²SCAN left them after a search in PBEsol, and corrected for its size", "program": "Our DFT code, after the semilocal runs in VASP 6.6.1, with our own scripts for the search, the relaxations and the size correction", "known_error": "As it's run here, against 42 measured levels of 3d metals on a site (19 in Si or Ge), this method was 0.23 eV off on average, or 19% of the gap (89% at worst), where guessing mid-gap is 24% off. Any that it didn't find in the gap (7) count as at its edge. That missed our pass mark, since it often mistook the change from one guest to another. It gave no value for 3 more. As it's run here, 27 levels of 3d metals were 0.44 eV from measured ones on average, or 51% of their mean depth. We count that as a miss. Any that it didn't find in the gap (7) count as at its edge. It gave no value for 3 more, which may be the harder ones. The tests of the method as it's run here weren't blind: the calculation, and our rules for which values count, were refined after results on those cases had been seen, though nothing was fitted to them. Localised holes have come out over 1 eV too deep, which for Li in MgO is over 150% of the measured depth."}, "values": {"host_band_gap_eV": 2.55, "stable_charges": [0, -1, -2], "transition_levels": [{"charges": "0/-1", "above_valence_band_eV": 0.36, "below_conduction_band_eV": 2.19}, {"charges": "-1/-2", "above_valence_band_eV": 1.86, "below_conduction_band_eV": 0.69}], "capture_of_a_carrier": {"charge_before": -1, "captures": "electron", "zero_phonon_line_eV": 0.69, "relaxation_energy_eV": 0.15, "mean_phonon_energy_meV": 33, "huang_rhys_factor": 4.6, "classical_barrier_to_nonradiative_capture_eV": 0.46, "emission_peak_if_radiative_eV": 0.53, "emission_width_at_300_K_eV": 0.22}}}}, "formation_energy_from_the_elements_in_mid_gap": {"about": "The guest comes from its element at 0 K, and any atom that it replaces returns to its own, so no compound limits their chemical potentials. The Fermi level is in the middle of HSE06's gap, and each method has its own lowest charge there. The elements have r²SCAN's structures and magnetic orders in each method, but for weak moments and moves worth under 0.05 eV, and any change that r²SCAN found in a larger supercell is added in each. Unless it's noted otherwise, the r²SCAN and rev-vdW-DF2 values are VASP's, shifted by our DFT code's difference from it on single points in r²SCAN. The HSE06 value comes from the same code and supercells as its levels, with no dispersion forces. The rev-vdW-DF2 value comes from single points in VASP on r²SCAN's structures and spins, at each charge within 0.5 eV of the lowest in r²SCAN. HSE06's and rev-vdW-DF2's formation energies haven't been checked against measurements.", "r²SCAN": {"program": "VASP, shifted towards our DFT code", "charge": -1, "energy_eV": 2.54}, "HSE06": {"program": "our DFT code", "charge": -1, "energy_eV": 2.64, "by_charge_with_fermi_level_at_valence_band_top_eV": {"−1": 3.84, "−2": 5.12}}, "rev-vdW-DF2": {"no_value": "In r²SCAN the state in mid-gap has a localised carrier that this functional isn't expected to hold, so it wasn't run."}}, "explaining_quantities": {"about": "These are for the first supercell, and the charges that came out stable, except those whose energy is only an estimate. Each functional relaxes from the last one's structure, and stops once it's predicted to gain under 8 meV more (16 in r²SCAN, after its first step), so distances may be a few hundredths of an Å off its own minimum, or still the last one's. One k-point can split bonds that should be equal, by as much as 6% for a soft centre in a narrow gap, and so a splitting of that size doesn't show a real distortion. A guest's move off its site may be false too. Orbitals are Kohn–Sham ones at the supercell's one k-point, which misses the band edges, and count from that functional's own valence-band top with no correction for the cell's charge, so they aren't transition levels. The nearest atoms needn't all be bonded.", "host_band_edges_on_r²SCAN's_structure_with_the_mean_potentials_aligned": {"r²SCAN": {"valence_band_top_eV": 0.0, "conduction_band_bottom_eV": 2.06}, "HSE06": {"valence_band_top_eV": -0.28, "conduction_band_bottom_eV": 2.12}}, "host_static_permittivity_in_r²SCAN_principal_values": [10.2, 10.2, 10.2], "r²SCAN": {"moments_and_shares": "within VASP's atomic spheres", "by_charge": {"+1": {"is_settled": false, "nearest_atoms_Å": {"P": [2.3, 2.31, 2.33, 2.33]}, "guest_off_its_site_Å": 0.05, "largest_move_of_a_host_atom_Å": 0.16, "the_cell's_moment_μB": 1, "moment_on_the_guest_μB": 0.15, "highest_filled_orbital": {"eV": -0.19, "percent_on_the_guest": 20}, "lowest_empty_orbital": {"eV": -0.01, "percent_on_the_guest": 28}}, "0": {"nearest_atoms_Å": {"P": [2.32, 2.32, 2.33, 2.34]}, "guest_off_its_site_Å": 0.02, "largest_move_of_a_host_atom_Å": 0.11, "the_cell's_moment_μB": 2, "moment_on_the_guest_μB": 0.39, "highest_filled_orbital": {"eV": -0.09, "percent_on_the_guest": 26}, "lowest_empty_orbital": {"eV": 0.38, "percent_on_the_guest": 35}}, "-1": {"nearest_atoms_Å": {"P": [2.33, 2.33, 2.33, 2.34]}, "guest_off_its_site_Å": 0.01, "largest_move_of_a_host_atom_Å": 0.09, "percent_of_the_trapped_carrier_on_the_guest": 56}, "-2": {"nearest_atoms_Å": {"P": [2.31, 2.31, 2.31, 2.32]}, "guest_off_its_site_Å": 0.01, "largest_move_of_a_host_atom_Å": 0.08, "the_cell's_moment_μB": 0, "highest_filled_orbital": {"eV": 0.75, "percent_on_the_guest": 55}, "lowest_empty_orbital": {"eV": 2.59, "percent_on_the_guest": 2}}}}, "HSE06": {"moments_and_shares": "Hirshfeld's and Voronoi's, in our DFT code", "by_charge": {"0": {"nearest_atoms_Å": {"P": [2.33, 2.34, 2.35, 2.35]}, "guest_off_its_site_Å": 0.02, "largest_move_of_a_host_atom_Å": 0.12, "the_cell's_moment_μB": 2, "moment_on_the_guest_μB": 0.45, "highest_filled_orbital": {"eV": -0.2, "percent_on_the_guest": 11}, "lowest_empty_orbital": {"eV": 0.79, "percent_on_the_guest": 21}}, "-1": {"nearest_atoms_Å": {"P": [2.34, 2.34, 2.34, 2.35]}, "guest_off_its_site_Å": 0.01, "largest_move_of_a_host_atom_Å": 0.1, "the_cell's_moment_μB": 1, "moment_on_the_guest_μB": 0.36, "highest_filled_orbital": {"eV": 0.18, "percent_on_the_guest": 16}, "lowest_empty_orbital": {"eV": 1.17, "percent_on_the_guest": 33}}, "-2": {"nearest_atoms_Å": {"P": [2.33, 2.33, 2.33, 2.34]}, "guest_off_its_site_Å": 0.01, "largest_move_of_a_host_atom_Å": 0.08, "the_cell's_moment_μB": 0, "highest_filled_orbital": {"eV": 0.54, "percent_on_the_guest": 26}, "lowest_empty_orbital": {"eV": 2.96, "percent_on_the_guest": 1}}}}, "DD-RSH-CAM": {"moments_and_shares": "Hirshfeld's and Voronoi's, in our DFT code", "by_charge": {"0": {"nearest_atoms_Å": {"P": [2.34, 2.34, 2.49, 2.49]}, "guest_off_its_site_Å": 0.09, "largest_move_of_a_host_atom_Å": 0.11, "the_cell's_moment_μB": 2, "moment_on_the_guest_μB": 0.89, "highest_filled_orbital": {"eV": -0.31, "percent_on_the_guest": 5}, "lowest_empty_orbital": {"eV": 0.61, "percent_on_the_guest": 8}}, "-1": {"nearest_atoms_Å": {"P": [2.4, 2.4, 2.41, 2.41]}, "guest_off_its_site_Å": 0.01, "largest_move_of_a_host_atom_Å": 0.06, "the_cell's_moment_μB": 1, "moment_on_the_guest_μB": 0.85, "highest_filled_orbital": {"eV": -0.14, "percent_on_the_guest": 7}, "lowest_empty_orbital": {"eV": 3.0, "percent_on_the_guest": 40}}, "-2": {"nearest_atoms_Å": {"P": [2.37, 2.37, 2.37]}, "guest_off_its_site_Å": 0.01, "largest_move_of_a_host_atom_Å": 0.08, "the_cell's_moment_μB": 0, "highest_filled_orbital": {"eV": 0.42, "percent_on_the_guest": 18}, "lowest_empty_orbital": {"eV": 3.11, "percent_on_the_guest": 1}}}}}, "structure": {"host": {"relaxed_in": "r²SCAN", "relaxed_by": "our DFT code", "cell": {"a": 5.579}, "sites": [["In", "1a", 0, 0, 0], ["Al", "3c", 0, 0.5, 0.5], ["P", "4e", 0.261, 0.261, 0.261]], "starting_structure": "an ordered model of a disordered alloy, made by putting other elements into a structure from the Materials Project or the Crystallography Open Database and relaxing it with the learned potential PET-OMat"}, "defect_in_r²SCAN": {"supercell_vectors_Å": [[-5.579, -5.579, 5.579], [-5.579, 5.579, 5.579], [-5.579, 0.0, -11.159]], "the_16_nearest_atoms_from_the_guest_by_charge_Å": {"+1, not settled": [["P", 1.51, -1.15, -1.29], ["P", -1.52, -1.15, 1.3], ["P", -1.5, 1.26, -1.25], ["P", 1.5, 1.26, 1.27], ["In", 0.04, -2.64, 2.71], ["In", -0.04, -2.64, -2.72], ["In", -0.01, 2.75, -2.72], ["In", 0.01, 2.75, 2.73], ["Al", 2.83, -2.69, 0.01], ["Al", -2.83, -2.69, -0.01], ["Al", 2.81, 2.81, -0.04], ["Al", -2.81, 2.81, 0.04], ["Al", -2.85, 0.02, -2.79], ["Al", 2.84, 0.02, 2.8], ["Al", 2.86, 0.07, -2.82], ["Al", -2.86, 0.08, 2.83]], "0": [["P", 1.49, -1.24, -1.27], ["P", -1.49, -1.24, 1.28], ["P", -1.49, 1.29, -1.25], ["P", 1.49, 1.29, 1.26], ["In", -0.01, -2.7, -2.71], ["In", 0.02, -2.7, 2.72], ["In", -0.01, 2.74, -2.72], ["In", 0.01, 2.74, 2.73], ["Al", -2.82, -2.75, 0.02], ["Al", 2.82, -2.75, -0.01], ["Al", -2.81, 0.02, -2.76], ["Al", 2.82, 0.02, 2.77], ["Al", 2.82, 0.02, -2.78], ["Al", -2.82, 0.02, 2.79], ["Al", 2.81, 2.8, -0.02], ["Al", -2.81, 2.81, 0.02]], "-1": [["P", -1.46, -1.24, 1.33], ["P", 1.47, -1.24, -1.32], ["P", -1.46, 1.25, -1.32], ["P", 1.47, 1.25, 1.33], ["In", -0.02, 2.73, -2.74], ["In", -0.03, -2.73, 2.75], ["In", 0.04, -2.73, -2.75], ["In", 0.04, 2.73, 2.75], ["Al", -2.77, -2.73, 0.04], ["Al", -2.76, 2.75, -0.02], ["Al", 2.78, -2.73, -0.04], ["Al", 2.77, 2.75, 0.03], ["Al", -2.8, 0.03, -2.8], ["Al", 2.81, 0.03, 2.81], ["Al", -2.81, -0.02, 2.81], ["Al", 2.82, -0.02, -2.8]], "-2": [["P", 1.43, -1.29, -1.28], ["P", -1.43, -1.29, 1.29], ["P", -1.43, 1.29, -1.28], ["P", 1.43, 1.29, 1.29], ["In", -0.03, 2.75, -2.74], ["In", 0.04, 2.75, 2.74], ["In", 0.06, -2.76, -2.75], ["In", -0.06, -2.76, 2.75], ["Al", -2.76, 0.05, -2.75], ["Al", -2.76, 2.76, -0.03], ["Al", 2.77, -0.05, -2.75], ["Al", 2.76, 0.05, 2.76], ["Al", 2.76, 2.76, 0.04], ["Al", -2.76, -2.76, 0.06], ["Al", -2.77, -0.05, 2.76], ["Al", 2.77, -2.76, -0.05]]}}}, "notes": {"on all the methods": ["Charges from +4 to −4 were calculated, in a supercell of 48 atoms whose images lie 9.7 Å apart. There, at one mean-value k-point, away from Γ, VASP relaxed 49 defect structures with PBEsol, and then, with r²SCAN, the best at each charge that the defect held. A relaxation stops, often at its first step in the second functional, once it is predicted to gain under 4 meV more in the first or 8 meV in the second (16 after its first step), and that gain is counted. One that runs out of steps may have up to 50 meV left. The size correction (after Kumagai and Oba) uses a static permittivity of 10.2. Of the structures in PBEsol, 16 began from random distortions, at charges of +1, 0, −1 and −2. Where PBEsol left other forms near the best there, the lowest few were relaxed in r²SCAN too. Last, two in PBEsol began from the best structure of a nearby charge. That stage found no clearly lower state that is counted.", "With r²SCAN, VASP also ran the states that are stable or nearly so in a larger supercell, of 96 atoms whose images lie 13.7 Å apart, but at a charge of +1, a carrier that was held in the first cell didn't stay localised there by our test, which can be too strict. So they all keep the first cell's energies, of which that state's is less sure than usual.", "Only the nearest neighbours are listed, so longer bonds may be left out.", "Every value leaves out spin–orbit coupling, which in r²SCAN narrows the host's gap by 0.04 eV (2%).", "The host was relaxed with its symmetry kept. On a coarser k-mesh that both codes took, VASP's gap with the supercell's PAW files differs from our DFT code's in HSE06 by +0.001 eV (+0.1%), and in DD-RSH-CAM by +0.004 eV (+0.1%).", "DD-RSH-CAM's share of exact exchange comes from the electronic permittivity in r²SCAN, and wasn't made self-consistent. Fitted to the screening in the random-phase approximation on r²SCAN's bands, its inverse range is 1.23 Å⁻¹.", "The search can still miss a lower structure. In 91 settled defects of a random sample, twelve further random starting structures at each charge that they held lowered the least energy at some Fermi level by over 0.1 eV in 11, in r²SCAN's first supercell. The median of those falls was 0.4 eV (17% of the gap), and the largest 1.9 eV. Counting unstable charges too, 27 of 424 states fell by over 0.1 eV. This record's values include no such further random structures.", "To scale any error here, 0.1 eV is 4.2% of this crystal's gap in HSE06. The tests and other runs of ours that the methods' notes cite mostly used earlier builds of the programs."], "on r²SCAN": ["Aligned by the mean electrostatic potential, HSE06's valence-band top lies 0.28 eV below r²SCAN's, and its conduction-band bottom 0.06 eV above r²SCAN's, whose gap is 2.06 eV with the supercell's settings. Unless it is said below, a deep level stays put while those edges move, so its depth changes by that edge's shift.", "The level (0/−1) isn't settled, since if the localised hole comes out too deep, it comes out too near the valence band. The crossing (0/−2) doesn't depend on that, and lies 1.08 eV above the valence-band top. At the level (−1/−2) the hole is localised on a single Cu (one with 4 P neighbours). Its energy is taken from the orbital that it empties, in the distorted cell with that orbital filled, since r²SCAN would spread it out, and moves with the valence-band top from r²SCAN to HSE06.", "At a charge of −1 the defect has the localised hole. 56% of its orbital is on one Cu, with 14% in all on two P nearby. The Cu's 4 bonds to P, of 2.31 Å, lengthen by 0.02 Å.", "These energies put the crystal 12 meV per atom above its competing phases of other formulas, which is within the functional's error, so it is taken as level with them, which narrows the chemical potentials' range or fixes them.", "At a charge of −1 the defect can capture an electron from the conduction-band bottom, which frees 0.94 eV. The atoms then move, by 1.4 amu^½ Å in mass-weighted distance, and give 0.15 eV to phonons, so the emission peaks at 0.78 eV. Of that relaxation, 0.06 eV is the correction for the cell's size, mostly for the ions' polarisation beyond it. The motion and its forces are only those within the cell. By the forces that set off that motion, the phonons' mean energy is 34 meV, and so the Huang–Rhys factor is 4.5. That makes the band 0.17 eV wide at half its height in the cold, and 0.22 eV at 300 K. The two states' parabolas cross 0.99 eV up, which is the classical barrier to capture without light. Any error in HSE06's gap passes into these energies. Stiff modes rule the phonons' mean energy, so the Huang–Rhys factor is a lower bound. This isn't the light of a transition within Cu's own d or f shells, which wasn't calculated. In our tests of an earlier version of this method in GaN, emission peaks were 0.15 to 0.9 eV too low, or 4 to 26% of its gap.", "Where Cu has a partly filled d or f shell, its levels are less sure, since r²SCAN misplaces such a shell. The spin isn't settled, since with three unpaired electrons the charge of +1 lies only about 0.08 eV higher than with one.", "These numbers aren't settled, and are only for information. Counted from the valence-band top, the runs put the level (0/−1) at 0.69 eV.", "With the Fermi level less than 0.40 eV below the conduction-band bottom its energy is below zero, so it would form until it had pushed the Fermi level back.", "At a charge of +3 and +2, where it isn't stable, the last carriers may be the band's own, which only so small a cell holds near the defect. The level (+1/0) lies inside r²SCAN's own valence band, and would leave the gap if it moved with that edge to HSE06's. The level (+1/0) lies so near the valence-band top that the charge +1 may not be stable. HSE06 often makes so wide a gap too narrow, by a few tenths of an eV or, in the widest, by over 2 eV, so levels may lie further from one edge or both than is given, and one just inside the true gap may be missed. The edges' error also passes into the formation energies of charged states, and of those with a shallow or localised carrier.", "The chemical potentials rest on energies at 0 K in r²SCAN, by our DFT code, of the elements, the host and any competing phases, each relaxed within its symmetry and searched for lower magnetic states in small cells. Those phases were picked from lists of known and predicted crystals by earlier calculations and learned potentials' estimates, so one may have been missed. Unmeasured cells that seem to be only the host with a little of the guest weren't counted.", "The potentials depend on a compound of which our lists have no measured structure. If it isn't really so stable, the defect would usually cost less."], "on HSE06": ["Our DFT code then relaxed the perfect cell and nine of the defect's structures in HSE06, on the same lattice. The perfect cell's atoms moved by up to 0.01 Å, which gained 0.00 eV, and the defect's structures were given the same moves beforehand. The valence-band top and the gap of 2.40 eV are HSE06's by our DFT code for the crystal's own cell, whose atoms were relaxed likewise, but on a k-mesh and with its symmetry kept. That hardly changed the gap.", "At each structure's end our DFT code searched for a lower electronic state, with the net spin free. The atoms were held in that search, so it can miss a state that is lower only once they have moved. At a charge of +2 the state that counts is that search's, with no net spin, and lies 0.19 eV below the state with two unpaired electrons from which the search began, which is part of its gain on relaxing.", "No positive state was found to be stable in the gap (though the crossing (+1/0) lies only 0.10 eV inside the valence band).", "Counting from the valence-band top, the study from r²SCAN's energies, in the same gap, has (+1/0) at 0.09 eV; (0/−1) unsettled at 0.69 eV; (−1/−2) at 1.47 eV. That study's energy at a charge of −1 isn't plain r²SCAN's, whose self-interaction tends to spread a carrier. The trapped hole's energy is taken from its orbital, as calculated in the same structure without that carrier.", "The defect's own relaxation in HSE06 gained 0.06 eV at +4, 0.05 eV at +3, 0.21 eV at +2, 0.01 eV at +1, 0.01 eV at 0, 0.01 eV at −1 and 0.01 eV at −2. With self-interaction taken out, the study in r²SCAN traps a hole 1.47 eV from the valence-band top, at a charge of −1. Methods can differ by half an eV or more on such a carrier, even on one structure.", "The atoms then move, by 1.9 amu^½ Å in mass-weighted distance, and give 0.19 eV to phonons, so the emission peaks at 0.94 eV. Of that relaxation, 0.06 eV is the correction for the cell's size, mostly for the ions' polarisation beyond it. The motion and its forces are only those within the cell. By the forces that set off that motion, the phonons' mean energy is 33 meV, and so the Huang–Rhys factor is 5.7. That makes the band 0.19 eV wide at half its height in the cold, and 0.25 eV at 300 K. The two states' parabolas cross 1.2 eV up, which is the classical barrier to capture without light. Any error in HSE06's gap passes into these energies. Stiff modes rule the phonons' mean energy, so the Huang–Rhys factor is a lower bound. This isn't the light of a transition within Cu's own d or f shells, which wasn't calculated. This hybrid's light, as it's calculated here, wasn't checked against measurement.", "Where Cu has a partly filled d or f shell, its levels are less sure, since its starting structures and spins come from semilocal functionals, and a hybrid too can misplace such a shell.", "HSE06 often makes so wide a gap too narrow, by a few tenths of an eV or, in the widest, by over 2 eV, so levels may lie further from one edge or both than is given, and one just inside the true gap may be missed."], "on DD-RSH-CAM": ["Our DFT code then relaxed the perfect cell and nine of the defect's structures in DD-RSH-CAM, on the same lattice. The perfect cell's atoms hardly moved. The valence-band top and the gap of 2.55 eV are DD-RSH-CAM's by our DFT code for the crystal's own cell, whose atoms were relaxed likewise, but on a k-mesh and with its symmetry kept. That hardly changed the gap. DD-RSH-CAM's share of exact exchange falls from 100% at short range to 13% at long range, which is the inverse of the crystal's electronic permittivity, and is half way between at 0.4 Å.", "At each structure's end our DFT code searched for a lower electronic state, with the net spin free. The atoms were held in that search, so it can miss a state that is lower only once they have moved. At a charge of +2 the state that counts is that search's, with no net spin, and lies 0.15 eV below the state with two unpaired electrons from which the search began, which is part of its gain on relaxing. At a charge of +1 the state that counts is that search's, with one unpaired electron, and lies 0.26 eV below the state with three unpaired electrons from which the search began, which is part of its gain on relaxing.", "As the Fermi level rises through the gap, the defect's charge goes from 0 to −1, then −2. (0/−1) lies 0.36 eV above the valence-band top and 2.19 eV below the conduction-band bottom. (−1/−2) lies 1.86 eV above the valence-band top and 0.69 eV below the conduction-band bottom. No positive state was found to be stable in the gap (though the crossing (+1/0) lies only 0.12 eV inside the valence band).", "Counting from the valence-band top, the study from r²SCAN's energies, in HSE06's gap of 2.4 eV, has (+1/0) at 0.09 eV; (0/−1) unsettled at 0.69 eV; (−1/−2) at 1.47 eV. That puts (+1/0) 2.31 eV and (−1/−2) 0.94 eV below HSE06's conduction-band bottom. That study's energy at a charge of −1 isn't plain r²SCAN's, whose self-interaction tends to spread a carrier. The trapped hole's energy is taken from its orbital, as calculated in the same structure without that carrier.", "The defect's own relaxation in DD-RSH-CAM gained 0.08 eV at +4, 0.21 eV at +3, 0.22 eV at +2, 0.30 eV at +1, 0.26 eV at 0, 0.12 eV at −1 and 0.05 eV at −2. With self-interaction taken out, the study in r²SCAN traps a hole 1.47 eV from the valence-band top, at a charge of −1. Methods can differ by half an eV or more on such a carrier, even on one structure.", "At a charge of −1 the defect can capture an electron from the conduction-band bottom, which frees 0.69 eV. The atoms then move, by 1.2 amu^½ Å in mass-weighted distance, and give 0.15 eV to phonons, so the emission peaks at 0.53 eV. Of that relaxation, 0.05 eV is the correction for the cell's size, mostly for the ions' polarisation beyond it. The motion and its forces are only those within the cell. By the forces that set off that motion, the phonons' mean energy is 33 meV, and so the Huang–Rhys factor is 4.6. That makes the band 0.17 eV wide at half its height in the cold, and 0.22 eV at 300 K. The two states' parabolas cross 0.46 eV up, which is the classical barrier to capture without light. Any error in DD-RSH-CAM's gap passes into these energies. Stiff modes rule the phonons' mean energy, so the Huang–Rhys factor is a lower bound. This isn't the light of a transition within Cu's own d or f shells, which wasn't calculated. This hybrid's light, as it's calculated here, wasn't checked against measurement.", "Where Cu has a partly filled d or f shell, its levels are less sure, since its starting structures and spins come from semilocal functionals, and a hybrid too can misplace such a shell."]}, "run_times": ["HSE06 single point, with a search for lower states, in our DFT code, 2 runs (48 atoms): 40 to 131 s each on 8 vCPUs (AMD EPYC, Intel Xeon).", "HSE06 relaxation, with a search for lower states, in our DFT code, 10 runs (48 atoms): 127 to 735 s each on 8 vCPUs (AMD EPYC, Intel Xeon).", "HSE06 band edges of the host in our DFT code, 2 runs (8 atoms): 6 to 10 s each on 16 vCPUs (AMD EPYC, Intel Xeon).", "HSE06 relaxation of the host's own cell in our DFT code (8 atoms): 13 s on 8 vCPUs (AMD EPYC).", "DD-RSH-CAM single point, with a search for lower states, in our DFT code, 2 runs (48 atoms): 69 to 297 s each on 8 vCPUs (AMD EPYC, Intel Xeon).", "DD-RSH-CAM relaxation, with a search for lower states, in our DFT code, 10 runs (48 atoms): 64 to 3,982 s each on 8 vCPUs (AMD EPYC, Intel Xeon).", "DD-RSH-CAM band edges of the host in our DFT code, 2 runs (8 atoms): 11 to 21 s each on 16 vCPUs (Intel Xeon).", "DD-RSH-CAM relaxation of the host's own cell in our DFT code (8 atoms): 36 s on 8 vCPUs (Intel Xeon).", "HSE06 single point of a reference in our DFT code, 2 runs (1 atoms): 7 to 14 s each on 8 vCPUs (AMD EPYC).", "r²SCAN single point, with a search for lower states, in our DFT code, 5 runs (48 atoms): 23 to 305 s each on 8 vCPUs (AMD EPYC, Intel Xeon).", "r²SCAN single point of a reference in our DFT code, 2 runs (1 atoms): 3 to 4 s each on 8 vCPUs (AMD EPYC)."]}